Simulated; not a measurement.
{"formula": "TeSe2", "space_group": "P2_1/c", "property": "refractive index and optical absorption", "method": {"name": "r²SCAN+rVV10 by independent particles, moved to HSE06's gap, without excitons, local fields, phonons or spin–orbit coupling", "program": "dft", "known_error": "In our tests on 54 crystals with direct gaps over 1.2 eV, it missed the refractive index measured below the gap by 3% on average, while Abbe numbers were about a quarter too high, and absorption near the edge was often only half the measured."}, "notes": ["Local fields would lower the index and the absorption most for light polarised perpendicular to its chains. If p, d or f levels of Te form a band edge, spin–orbit coupling mixes them, which can brighten a weak or forbidden transition, though not one that parity forbids, and can shrink the spread between polarisations.", "The onsets share the error of HSE06's gap. In our tests on 150 semiconductors to which it gave 1 to 4 eV, HSE06 missed the measured gap by 0.3 eV on average, and was up to about 1 eV too narrow in ionic ones.", "Coordinates of k are in the reciprocal axes of the conventional cell.", "The remaining notes are on the crystal's structure and ground state.", "Without spin–orbit coupling, a narrow gap in r²SCAN+rVV10 of a compound of Sb, Te, Hg or Tl can be too wide as well as too narrow."], "values": {"refractive_index_at_long_wavelengths": 3.45, "electronic_permittivity": 11.9, "refractive_index_at_589_nm": 4.53, "refractive_index_at_589_nm_by_polarisation": {"nearly perpendicular to the bc plane": 4.0, "along b": 4.72, "at 3° from c": 4.82}, "birefringence_at_long_wavelengths": 0.711, "birefringence_at_589_nm": 0.817, "abbe_number": null, "onset_of_direct_absorption_at_1_per_μm_eV": 1.6, "onset_above_band_gap_eV": 0.25, "onset_of_direct_absorption_at_10_per_μm_eV": 1.86, "direct_absorption_at_589_nm_per_μm": 18, "efficiency_of_an_ideal_solar_cell_0.5_μm_thick_by_direct_absorption_percent": 25.9}, "structure": {"cell": {"a": 8.548, "b": 6.467, "c": 6.736, "beta": 104.9}, "sites": [["Te", "4e", 0.2478, 0.0043, 0.0337], ["Se", "4e", 0.1313, 0.5395, 0.8578], ["Se", "4e", 0.3453, 0.1164, 0.6096]], "relaxed_in": "r²SCAN+rVV10", "starting_structure": "a calculated one from the Open Quantum Materials Database"}, "ground_state": {"method": "r²SCAN+rVV10", "program": "dft", "energy_above_hull_meV_per_atom": 53, "magnetic_order": "none"}, "notes_on_the_results": {"notes": ["Every transition is moved up by 0.46 eV, which makes the least direct gap 1.46 eV, as in HSE06. The band gap in HSE06 is 1.36 eV, and without phonons nothing is absorbed between the two.", "The transition across r²SCAN+rVV10's least direct gap, at the zone-boundary point k = (0.5, 0, 0), is forbidden or nearly so: its Kane energy 2|p|²/m is under 0.01 eV. The first transition at that point whose mean Kane energy is 1 eV or more lies 0.40 eV higher.", "Some polarisation reaches 1 per μm at 1.55 eV, and at 1.68 eV all of them do, a spread of 0.13 eV. The first polarisation lies along b and the last at 21° from a, 90° apart.", "Up to 8 eV, the mean ε₂, smoothed by 0.1 eV, has a peak of 18 at 3.0 eV.", "Light of 589 nm lies above the direct gap, so the index there is the real part of a complex one, which we haven't tested and which can change fast with the wavelength. The mean index doesn't rise from 656 nm to 486, where it is 4.53 and 4.26, so it has no Abbe number.", "Sunlight (AM1.5G) offers 34.4 mA/cm² above the band gap of 1.36 eV, of which a film 500 nm thick on a mirror, with no reflection at its front, absorbs 26.7 by direct transitions. With only the radiative loss of a perfect absorber with that gap, a film's efficiency would be 25.9%.", "Spin–orbit coupling, which is left out, narrows the band gap by 0.05 eV, but hardly changes the least direct one.", "The remaining notes are on the crystal's structure and ground state.", "The crystal lies 53 meV per atom above another structure of this formula, one from the Materials Project in space group C2."]}, "run_times": {"this_property": ["HSE06 single point with band energies (12 atoms, 48 k-points, bands at 9 k-points): 56 s on 16 vCPUs (Intel Xeon).", "r²SCAN+rVV10 single point with independent-particle optics (12 atoms, 90 k-points, 160 bands, k·p interpolation between the k-points): 22 s on 16 vCPUs (AMD EPYC).", "r²SCAN+rVV10 single point with independent-particle optics (12 atoms, 90 k-points, 1 k-point for the optics, 20 empty bands): 22 s on 16 vCPUs (Intel Xeon).", "Together these used 27 vCPU-minutes."]}}